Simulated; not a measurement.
{"material": "amorphous SiO₂/largely crystalline HfO₂ with an oxide layer of 50% Ce and 50% Gd, at 10.9×10¹⁴ cations/cm²", "family": "thinner and thicker dipole layers between amorphous silica and largely crystalline hafnia", "design": {"dopant": "Ce", "codopant": "Gd", "share": 50, "cations": 12}, "added_cations_1e14_per_cm2": {"Ce": 5.44, "Gd": 5.44}, "method": "Learned potentials made this structure. NEP89 quenched the two films, and PET-MAD relaxed them, and then, with every mass set to 25 u, melted the middle of the stack at 5000 K, held it at 3200 K for 4.5 ps, cooled it to 1400 K in 9 ps and then to 100 K, and relaxed it. r²SCAN in VASP at 420 eV (PAW, Γ point, dipole correction) then relaxed it for up to 12 steps, towards 0.12 eV/Å. Atoms tagged 0 stayed where the potentials put them, and those tagged 2 moved as one body. A threshold shift is the vacuum step of a blank, which is the same stack with a layer of HfO₂, less this stack's. The learned potential is poor for open 4f shells, so it melted Y in place of Gd, and only the DFT relaxation tells the two apart. There Gd is trivalent, with its 4f electrons held in the core, so their levels are left out of the gap. Our DFT code has no PAW file of Eu, Gd or Yb with 4f in the core, so VASP calculated these cells. The undoped ones are our DFT code's. The blank's layer has as many cations as this one. What HSE06 adds to the blank is taken from a blank with eight. No cell was tested for whether bonds still join the silica to the hafnia.", "check_against_measurements": "At this dose the method failed its check. With La, Al and Y, mean shifts from the blank were 0.37 V off, where predicting no shift gives 0.29, though the three came out in the measured order. From the stack with no layer, which wasn't the check's zero, they were 0.20 V off. The measured values were interpolated or scaled from other doses, and the other elements and quantities are unchecked at this one. No measured shift was compared for Ce. Measured with Gd alone, in other stacks: about −0.35 V from a cap of unknown dose, though +0.11 V without the gate's silicon overlayer (Caraveo-Frescas et al., Applied Physics Letters, 2012).", "limits": "There is no silicon channel, gate metal or fixed charge, and the layer was put at the interface by hand. The potentials have no explicit long-range electrostatics. PET-MAD's energies favour large dipoles more than r²SCAN's do, so it probably exaggerates differences between layers. The slab's free faces can set its gap. The melt's height is fixed by an assumed volume for each oxide, which the added thickness mostly repeats.", "note": "This is one small glass. Its step scatters from glass to glass by 0.6 to 1.2 V, depending on the layer, so only the mean of many is a prediction. A state's shares are of its weight inside VASP's PAW spheres, and another division would give other shares.", "zero_of_the_shifts": "The blank only adds HfO₂ to HfO₂, which should shift nothing, yet its vacuum step lies 0.41 ± 0.05 V from that of the stack with no layer, for an unknown cause. So the zero of these shifts is unsure by about that much, and those from the blank were mostly more negative than the measured ones.", "threshold_shift_of_all_cells_V": {"mean": -0.702, "standard_error": 0.07, "cells": 125, "mean_from_the_stack_with_no_layer": -0.285}, "r2SCAN": {"vacuum_step_hafnia_less_silica_eV": -1.459, "slab_gap_eV": 1.208, "highest_filled_state_shares": {"O": 0.92, "Si": 0.0, "Hf": 0.08, "Gd": 0.0, "Ce": 0.0}, "lowest_empty_state_shares": {"O": 0.01, "Si": 0.0, "Hf": 0.0, "Gd": 0.0, "Ce": 0.99}, "threshold_shift_V": -0.612, "largest_force_left_eV_per_angstrom": 0.136, "dopants": {"Ce": {"effective_coordination_number": 5.06, "oxygen_bond_angstrom": 2.221, "share_of_its_oxygens_on_Si": 0.43, "share_of_its_oxygens_on_Hf": 0.61}, "Gd": {"effective_coordination_number": 5.75, "oxygen_bond_angstrom": 2.314, "share_of_its_oxygens_on_Si": 0.48, "share_of_its_oxygens_on_Hf": 0.44}}, "Si_O_Si_bridges": 37, "oxygens_on_one_Si": 22, "O_O_bonds": 0}, "structure_from_the_learned_potentials": {"cell_angstrom": [10.5, 10.5, 31.0], "elements": "O O O Si O O Si Si O O O O O O Si O O Si Si O O O Si O O Si Si Si Si O O O Si Si O O O O O O O O O Si O Si O O O O O O Si Si Si O Si O Si O Si O O Si O Si Si O O O O O O O Hf Hf O O O Hf O O O Hf O Hf Hf O O O O Hf O Hf O O Hf O Hf O Hf O O Hf O Hf O O O O O O Hf O O O O Hf Hf Hf O O O O O Hf O Hf O O O Hf Hf Hf O O Hf O Hf O O O O O O O O O O O Gd O O O Gd O O Ce O Ce O O Gd O O Ce Ce Gd Ce Gd Ce O Gd O O O O", "tags": "010101000100110001111001111100000010100001110011001100111000000011110011212111122111122221111111211112222122122221112211222111121211211221221121111111111111111111111111111111111", "positions_angstrom": [[1.491, 1.993, 8.851], [2.332, 3.978, 10.515], [9.067, 2.102, 5.345], [6.343, 4.111, 17.156], [9.126, 8.83, 7.503], [4.998, 3.895, 11.98], [10.117, 4.784, 8.227], [3.852, 3.66, 6.514], [1.049, 8.034, 7.57], [5.728, 8.574, 9.483], [8.272, 7.332, 5.502], [5.706, 0.946, 8.072], [7.364, 2.349, 9.607], [0.294, 10.174, 8.847], [5.2, 6.271, 7.129], [8.322, 10.027, 5.308], [3.523, 3.583, 8.074], [0.616, 0.973, 9.703], [3.986, 2.034, 14.185], [9.597, 6.717, 12.327], [7.687, 8.05, 11.2], [2.605, 4.09, 5.602], [10.39, 8.672, 8.505], [1.367, 0.41, 11.034], [9.839, 9.354, 11.886], [8.782, 2.985, 10.324], [6.634, 9.148, 10.671], [9.209, 6.36, 13.899], [1.323, 4.971, 5.976], [8.034, 4.657, 5.699], [4.728, 7.453, 6.123], [4.507, 6.543, 8.576], [7.152, 0.854, 8.823], [3.943, 8.838, 6.419], [3.461, 8.044, 10.651], [4.949, 4.838, 6.424], [9.573, 4.357, 9.749], [9.481, 3.463, 7.523], [6.614, 1.457, 5.626], [8.233, 0.871, 7.604], [0.058, 4.29, 5.237], [7.523, 10.295, 9.932], [0.038, 0.993, 13.285], [4.218, 8.012, 9.237], [1.112, 4.947, 7.604], [1.286, 8.006, 5.957], [9.792, 1.728, 10.206], [4.0, 1.991, 10.105], [4.82, 10.1, 5.992], [6.773, 6.34, 7.39], [8.318, 3.134, 11.86], [10.023, 7.79, 9.834], [9.26, 3.594, 5.906], [5.319, 1.043, 6.482], [2.823, 2.911, 9.399], [5.777, 2.633, 16.837], [0.552, 10.319, 12.31], [9.29, 6.03, 7.587], [9.034, 8.709, 5.878], [0.013, 8.662, 5.229], [8.076, 6.075, 6.506], [2.578, 8.879, 5.568], [1.52, 6.485, 5.479], [8.101, 0.973, 5.981], [7.967, 4.034, 17.187], [2.686, 7.32, 14.892], [9.306, 7.939, 11.309], [1.755, 8.485, 15.619], [3.565, 8.89, 7.998], [4.25, 2.17, 6.086], [2.511, 6.758, 22.139], [5.612, 4.664, 18.559], [6.858, 5.51, 25.065], [0.138, 1.517, 19.492], [4.146, 5.747, 25.165], [9.342, 8.969, 21.325], [10.308, 10.375, 16.454], [3.272, 9.37, 23.08], [7.542, 4.242, 22.105], [4.263, 1.844, 25.204], [8.17, 0.395, 25.207], [8.204, 7.072, 17.498], [0.305, 8.844, 19.612], [3.859, 5.364, 21.5], [5.345, 0.162, 17.522], [6.928, 7.437, 24.378], [1.364, 3.703, 23.595], [5.225, 7.46, 25.598], [10.444, 3.627, 25.184], [5.433, 0.31, 21.799], [2.865, 8.919, 20.329], [9.302, 5.339, 18.081], [5.402, 1.797, 19.606], [1.634, 0.155, 19.937], [8.231, 1.464, 22.841], [0.14, 5.831, 19.768], [9.521, 9.218, 25.0], [2.854, 2.118, 19.737], [4.266, 1.909, 21.271], [4.937, 3.678, 21.761], [9.561, 1.657, 21.278], [7.987, 8.195, 25.771], [8.273, 6.32, 23.234], [9.136, 5.247, 24.758], [5.653, 2.094, 23.771], [4.546, 8.915, 21.49], [2.677, 2.254, 24.122], [4.856, 5.534, 23.35], [7.815, 0.715, 17.702], [2.292, 5.16, 24.602], [2.941, 0.136, 25.364], [8.445, 9.151, 23.289], [6.348, 4.016, 23.616], [0.11, 7.46, 21.92], [0.075, 3.798, 17.792], [2.249, 4.039, 21.77], [10.22, 6.907, 25.244], [4.136, 9.074, 24.834], [6.604, 0.294, 19.222], [1.455, 7.293, 20.402], [4.594, 3.794, 25.679], [5.454, 0.155, 25.324], [7.981, 3.434, 24.663], [8.309, 0.13, 20.483], [5.098, 6.965, 21.107], [8.998, 5.466, 21.45], [2.564, 0.868, 21.762], [9.348, 1.939, 24.541], [8.161, 7.468, 20.804], [0.168, 0.489, 25.152], [0.227, 10.466, 21.72], [6.608, 0.873, 15.92], [6.79, 0.254, 23.698], [3.976, 5.605, 17.725], [5.893, 9.063, 19.865], [2.839, 7.487, 25.06], [1.65, 0.358, 23.631], [6.737, 9.395, 15.393], [1.256, 6.965, 23.853], [5.761, 8.908, 23.431], [0.264, 2.032, 23.036], [10.479, 5.197, 23.149], [0.798, 8.934, 23.967], [5.218, 7.287, 17.691], [0.327, 6.251, 16.972], [5.621, 1.899, 14.254], [2.086, 6.229, 13.826], [5.634, 5.191, 16.15], [0.536, 2.421, 15.484], [9.674, 7.631, 14.823], [1.278, 3.747, 19.658], [2.233, 0.278, 17.994], [2.95, 5.804, 19.588], [9.914, 4.924, 14.313], [3.728, 9.33, 12.429], [3.412, 1.248, 15.513], [3.688, 1.114, 12.86], [10.187, 8.221, 16.756], [5.754, 9.928, 11.777], [3.84, 1.71, 17.768], [7.589, 6.347, 14.168], [1.667, 9.554, 13.198], [1.401, 4.51, 15.763], [8.255, 1.814, 15.329], [3.0, 6.28, 16.135], [6.605, 6.966, 19.339], [5.544, 2.073, 11.562], [9.357, 2.788, 13.799], [6.308, 7.392, 15.544], [9.57, 1.915, 17.199], [1.406, 0.328, 15.183], [2.874, 3.886, 17.444], [3.06, 4.794, 12.339], [9.903, 3.59, 20.94], [8.042, 5.269, 19.632], [4.061, 7.98, 14.255], [3.137, 3.445, 14.11]]}, "structure_after_r2SCAN": {"cell_angstrom": [10.5, 10.5, 31.0], "elements": "O O O Si O O Si Si O O O O O O Si O O Si Si O O O Si O O Si Si Si Si O O O Si Si O O O O O O O O O Si O Si O O O O O O Si Si Si O Si O Si O Si O O Si O Si Si O O O O O O O Hf Hf O O O Hf O O O Hf O Hf Hf O O O O Hf O Hf O O Hf O Hf O Hf O O Hf O Hf O O O O O O Hf O O O O Hf Hf Hf O O O O O Hf O Hf O O O Hf Hf Hf O O Hf O Hf O O O O O O O O O O O Gd O O O Gd O O Ce O Ce O O Gd O O Ce Ce Gd Ce Gd Ce O Gd O O O O", "tags": "010101000100110001111001111100000010100001110011001100111000000011110011212111122111122221111111211112222122122221112211222111121211211221221121111111111111111111111111111111111", "positions_angstrom": [[1.491, 1.993, 8.851], [2.291, 4.052, 10.45], [9.067, 2.102, 5.345], [6.274, 4.606, 16.892], [9.126, 8.83, 7.503], [4.992, 4.202, 11.681], [10.117, 4.784, 8.227], [3.852, 3.66, 6.514], [1.049, 8.034, 7.57], [5.62, 8.616, 9.589], [8.272, 7.332, 5.502], [5.706, 0.946, 8.072], [7.362, 2.367, 9.55], [0.296, 10.181, 8.834], [5.2, 6.271, 7.129], [8.322, 10.027, 5.308], [3.523, 3.583, 8.074], [0.599, 0.981, 9.688], [3.92, 2.476, 13.974], [9.553, 6.838, 12.276], [7.61, 8.142, 11.246], [2.605, 4.09, 5.602], [10.39, 8.672, 8.505], [1.357, 0.405, 11.027], [9.745, 9.496, 11.852], [8.761, 3.007, 10.268], [6.561, 9.245, 10.723], [9.129, 6.667, 13.86], [1.323, 4.971, 5.976], [8.034, 4.657, 5.699], [4.728, 7.453, 6.123], [4.507, 6.543, 8.576], [7.152, 0.854, 8.823], [3.943, 8.838, 6.419], [3.338, 7.935, 10.628], [4.949, 4.838, 6.424], [9.587, 4.371, 9.745], [9.481, 3.463, 7.523], [6.614, 1.457, 5.626], [8.233, 0.871, 7.604], [0.058, 4.29, 5.237], [7.505, 10.293, 9.92], [-0.016, 1.2, 13.211], [4.163, 7.989, 9.241], [1.112, 4.947, 7.604], [1.286, 8.006, 5.957], [9.784, 1.748, 10.219], [3.98, 2.016, 10.106], [4.82, 10.1, 5.992], [6.773, 6.34, 7.39], [8.195, 3.22, 11.76], [9.98, 7.843, 9.843], [9.26, 3.594, 5.906], [5.319, 1.043, 6.482], [2.806, 2.933, 9.394], [5.733, 3.121, 16.558], [0.443, 10.448, 12.327], [9.29, 6.03, 7.587], [9.034, 8.709, 5.878], [0.013, 8.662, 5.229], [8.076, 6.075, 6.506], [2.578, 8.879, 5.568], [1.52, 6.485, 5.479], [8.101, 0.973, 5.981], [7.888, 4.568, 16.925], [2.588, 7.769, 14.69], [9.234, 8.062, 11.287], [1.719, 8.903, 15.565], [3.565, 8.89, 7.998], [4.25, 2.17, 6.086], [2.46, 7.306, 21.871], [5.55, 5.159, 18.3], [6.81, 6.07, 24.784], [0.092, 2.043, 19.263], [4.098, 6.307, 24.884], [9.3, 9.523, 21.069], [10.235, 10.786, 16.259], [3.229, 9.924, 22.809], [7.505, 4.792, 21.844], [4.214, 2.404, 24.923], [8.122, 0.955, 24.926], [8.134, 7.551, 17.312], [0.255, 9.387, 19.362], [3.808, 5.921, 21.259], [5.269, 0.67, 17.356], [6.879, 7.997, 24.097], [1.316, 4.263, 23.315], [5.176, 8.02, 25.317], [10.396, 4.187, 24.903], [5.393, 0.85, 21.498], [2.804, 9.472, 20.079], [9.227, 5.81, 17.843], [5.346, 2.371, 19.386], [1.584, 0.692, 19.695], [8.183, 2.017, 22.577], [0.074, 6.383, 19.527], [9.472, 9.777, 24.719], [2.808, 2.598, 19.51], [4.218, 2.461, 21.041], [4.886, 4.24, 21.487], [9.511, 2.211, 21.036], [7.938, 8.755, 25.49], [8.225, 6.88, 22.953], [9.088, 5.807, 24.478], [5.605, 2.654, 23.49], [4.49, 9.443, 21.228], [2.628, 2.814, 23.842], [4.808, 6.094, 23.069], [7.711, 1.194, 17.524], [2.244, 5.72, 24.321], [2.892, 0.696, 25.083], [8.397, 9.711, 23.008], [6.3, 4.576, 23.336], [0.075, 8.031, 21.663], [-0.005, 4.286, 17.536], [2.22, 4.589, 21.514], [10.171, 7.467, 24.963], [4.087, 9.634, 24.553], [6.51, 0.829, 19.061], [1.393, 7.837, 20.15], [4.545, 4.354, 25.398], [5.406, 0.715, 25.044], [7.933, 3.994, 24.382], [8.259, 0.676, 20.244], [5.039, 7.509, 20.841], [8.965, 6.018, 21.193], [2.521, 1.409, 21.517], [9.299, 2.499, 24.26], [8.163, 8.011, 20.515], [0.12, 1.049, 24.871], [0.187, 11.019, 21.452], [6.539, 1.304, 15.763], [6.742, 0.814, 23.418], [3.913, 6.104, 17.517], [5.841, 9.569, 19.627], [2.791, 8.047, 24.779], [1.601, 0.918, 23.35], [6.646, 9.862, 15.212], [1.208, 7.524, 23.572], [5.712, 9.468, 23.15], [0.215, 2.598, 22.76], [10.432, 5.751, 22.869], [0.75, 9.493, 23.686], [5.157, 7.774, 17.428], [0.279, 6.712, 16.79], [5.567, 2.322, 13.976], [1.972, 6.649, 13.667], [5.519, 5.666, 15.891], [0.581, 2.775, 15.304], [9.636, 7.993, 14.654], [1.256, 4.287, 19.388], [2.104, 0.84, 17.7], [2.901, 6.364, 19.345], [9.815, 5.244, 14.32], [3.506, 9.707, 12.125], [3.413, 1.77, 15.362], [3.555, 1.441, 12.763], [10.106, 8.664, 16.596], [5.698, 10.112, 11.772], [3.8, 2.27, 17.563], [7.511, 6.71, 14.106], [1.567, 9.722, 13.225], [1.36, 4.971, 15.521], [8.2, 2.191, 15.162], [2.968, 6.75, 15.932], [6.572, 7.471, 19.099], [5.578, 2.343, 11.514], [9.368, 3.083, 13.662], [6.132, 7.845, 15.322], [9.558, 2.323, 17.047], [1.468, 0.698, 15.135], [2.811, 4.396, 17.29], [3.097, 5.283, 12.024], [9.841, 4.133, 20.679], [7.982, 5.77, 19.392], [3.953, 8.433, 14.035], [3.129, 3.907, 13.841]]}, "run_times": ["melt and quench of 2 cells with the learned potential PET-MAD, 64 runs (177 atoms): 2,506 to 5,642 s each on 4 vCPUs (AMD EPYC, Intel Xeon).", "r²SCAN relaxation in VASP, 128 runs (177 atoms): 2,319 to 20,330 s each on 16 vCPUs (AMD EPYC, Intel Xeon).", "HSE06 single point in VASP, 4 runs (177 atoms): 1,984 to 5,320 s each on 16 vCPUs (AMD EPYC)."]}